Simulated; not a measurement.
{"fragment": "Ru(acac)(CO)2", "formula": "RuC7H7O4", "abbreviations": {"acac": "acetylacetonate, C5H7O2"}, "face": "Ru(0001)", "about": "Part of a network of reactions for the thermal atomic layer deposition of Ru on itself. The slab was cut from the crystal at rev-vdW-DF2's lattice (a = 2.711, c = 4.276 Å), and is 6.4 Å thick, with its lowest 50% of atoms held. In rev-vdW-DF2's tests of this slab with Cl, CO and an adatom, a finer k-mesh than the energies' moved an energy of adsorption by up to 0.01 eV (0.5%), a wider cell (where the site was the same) by 0.01 eV (0.6%), and more held layers by 0.07 eV (3.3%), where the percentages are of those energies' mean size.", "method": "Plane-wave PAW DFT. rev-vdW-DF2 made the structures and vibrations, from starts that learned potentials proposed, and r²SCAN+rVV10, optB88-vdW and RPBE are single points on those structures. optB88-vdW is close kin to rev-vdW-DF2, so their agreement shows little, and RPBE has no dispersion, so it binds large fragments too weakly. A star marks what is adsorbed. Each fragment is alone in its cell on a clean face, where a film that grows is crowded and rough. Energies are electronic, with no zero-point energy unless they say so. The slab is Ru100, with its lowest 50 atoms held, in a cell of 1.59 nm² by 27.5 Å, with a dipole correction. Its k-mesh is 2×2 shifted for structures and 3×3 shifted for energies, which are extrapolated from a Gaussian smearing of 0.2 eV. Each energy had a search for lower electronic states. rev-vdW-DF2's also tested for a magnet, and the other methods have spin only where it found one. Free molecules and solids were relaxed in rev-vdW-DF2 too, in cells and meshes of their own, and each method has one cutoff for them and the slab. Atoms count as bonded within 1.22 times the sum of their covalent radii plus 0.1 Å, and hollows of different stacking aren't told apart. Wavenumbers are with the slab held still, so by the reduced mass the stretch of a bond to one of its atoms is too low, by up to about half where that atom is much the lighter.", "search": "The learned potential PET-MAD relaxed 64 starts, which were made by docking it at random sites. It then tried 32 changes to the lowest. Another learned potential relaxed 96 more starts. DFT relaxed 4 of the proposed structures.", "known_errors": ["Against 9 binding energies of H, O and small molecules on Ru, Rh and Ir, derived from measurements, the mean absolute error was 0.33 eV (29% of the mean size) in rev-vdW-DF2, 0.49 (43%) in r²SCAN+rVV10, 0.33 (29%) in optB88-vdW and 0.29 (25%) in RPBE. In rev-vdW-DF2, all of them were too strong. RPBE's error is mostly that of NH₃ and two alkanes, which it binds too weakly or not at all. In rev-vdW-DF2, 7 differences between them of over 0.2 eV (0.61 on average) were 25% off, and 100% had the right sign. So rev-vdW-DF2 missed our pass mark (0.2 eV and 25%, with differences under 50% off and 85% right in sign). Trends between faces are barely tested. No measured case had a halogen, a precursor or a large ligand, or was on Mo or a compound.", "In all 26 whole reactions that were checked against tabulated enthalpies (of metal halides, carbonyls and RuO₄), all four methods put the way from the gaseous precursor to the film too far uphill, by a mean 1.6 to 1.9 eV a molecule (47% to 57% of the mean size). Their spread doesn't show this error, and how it's shared among the steps is unknown.", "A random 75 early fragments were searched again, about three times as hard and from another seed. In rev-vdW-DF2 that found a state over 0.1 eV lower (3% of a mean formation energy) in 6 of them, by at most 0.8 eV. The larger ones among them had had about 50 to 65 starts on PET-MAD, where later ones have 112."], "first_starts_that_became_something_else_on_PET-MAD": {"Ru(acac)(CO)* + CO*": 1, "Ru(CH3C(O)CC(CH3)O)(CO)2* + H*": 1}, "formation_energy_eV": {"reaction": "Ru(solid) + 7 CH4(g) + 4 H2O(g) → Ru(acac)(CO)2* + 14.5 H2(g)", "rev-vdW-DF2": 6.25, "r²SCAN+rVV10": 6.92, "optB88-vdW": 6.0, "RPBE": 9.83, "range": "3.83 eV, 53% of their mean size (0.92 eV without RPBE)", "signs": "agree"}, "in_rev-vdW-DF2": {"bonded": "Ru to 3 Ru; C to 1 Ru (×3); O to 1 Ru; C to 3 Ru", "bonds_to_the_slab_Å": {"Ru1–Ru(s)": [2.49, 2.66, 2.8], "C8–Ru(s)": [2.27], "C10–Ru(s)": [2.2], "O15–Ru(s)": [2.05], "C16–Ru(s)": [2.02], "C18–Ru(s)": [2.04, 2.08, 2.09]}, "own_bonds_Å": {"C2–C6": 1.5, "Ru1–O7": 2.02, "C6–O7": 1.28, "C6–C8": 1.44, "C8–C10": 1.49, "C10–C11": 1.52, "Ru1–O15": 2.06, "C10–O15": 1.43, "Ru1–C16": 2.04, "C16–O17": 1.19, "Ru1–O19": 2.14, "C18–O19": 1.26}, "bader_charge_e": -1.09, "bader_charges_e": {"Ru1": 0.88, "C2": 0.01, "C6": 0.73, "O7": -1.07, "C8": -0.16, "C10": 0.33, "C11": 0.03, "O15": -0.95, "C16": 0.71, "O17": -1.09, "C18": 0.36, "O19": -1.04}, "work_function_eV": {"clean": 5.29, "with_it": 5.02}, "d_band_centre_of_the_bonded_atoms_when_clean_eV": -1.46, "largest_move_of_a_slab_atom_Å": 0.16, "wavenumbers_cm-1": "58 72 83 91 111 148 162 172 191 211 217 226 246 252 280 301 325 337 359 376 388 400 409 428 442 452 518 557 581 656 764 824 916 938 982 991 999 1046 1149 1168 1327 1341 1344 1356 1388 1410 1412 1419 1428 1772 2863 2901 2923 2986 2988 3021 3028", "poses_and_their_eV_above_it_on_the_structures_mesh": [["Ru to 3 Ru; C to 1 Ru (×3); O to 1 Ru; C to 3 Ru", 0.0], ["Ru to 3 Ru; C to 1 Ru (×4); O to 1 Ru", 0.06], ["Ru to 3 Ru; C to 1 Ru (×2)", 0.28], ["Ru to 2 Ru; H to 1 Ru (×2); O to 1 Ru (×2); C to 1 Ru (×2)", 0.57]], "structure_Å": "Ru1 0.00 0.00 2.14; C2 0.95 -3.98 3.34; H3 0.72 -4.08 4.41; H4 0.70 -4.93 2.84; H5 2.02 -3.78 3.24; C6 0.14 -2.84 2.80; O7 0.53 -1.67 3.15; C8 -1.09 -3.10 2.09; H9 -1.42 -4.15 2.25; C10 -2.25 -2.16 2.08; C11 -3.30 -2.39 3.15; H12 -3.65 -3.43 3.13; H13 -4.16 -1.72 3.00; H14 -2.87 -2.18 4.15; O15 -1.91 -0.77 2.03; C16 -0.49 1.98 2.15; O17 -0.77 2.64 3.10; C18 2.49 0.38 1.34; O19 2.04 0.53 2.51; Ru(s) -1.58 -0.41 0.04; Ru(s) -0.22 1.96 0.15; Ru(s) 1.15 -0.44 -0.02; Ru(s) -0.16 -2.82 0.04; Ru(s) -2.91 -2.71 0.05; Ru(s) 2.53 2.02 0.05; Ru(s) 3.89 -0.42 0.10"}, "notes_on_the_results": {"doubts": ["It has a ligand that touches its Ru only by another atom than the usual C, which is 2.64 Å away."]}, "run_times": ["a search for a fragment's poses with the learned potential PET-MAD (119 atoms): 535 s on 16 vCPUs (AMD EPYC).", "relaxations with a learned potential, and not DFT (119 atoms): 29 s on one shared H100.", "rev-vdW-DF2 relaxation of a slab, 5 runs (100 to 119 atoms): 82 to 1,149 s each on 16 vCPUs (AMD EPYC).", "rev-vdW-DF2 single point on a slab, with a search for lower electronic states, 3 runs (100 to 119 atoms): 43 to 1,062 s each on 16 vCPUs (AMD EPYC).", "r²SCAN+rVV10 single point on a slab, with a search for lower electronic states, 2 runs (100 to 119 atoms): 330 to 583 s each on 16 vCPUs (AMD EPYC).", "optB88-vdW single point on a slab, with a search for lower electronic states, 2 runs (100 to 119 atoms): 94 to 122 s each on 16 vCPUs (AMD EPYC).", "RPBE single point on a slab, with a search for lower electronic states, 2 runs (100 to 119 atoms): 73 to 130 s each on 16 vCPUs (AMD EPYC).", "a run of the DFT code that needed more memory (119 atoms): 1,147 s on 16 vCPUs (AMD EPYC).", "rev-vdW-DF2 single point on a slab, with a search for lower electronic states (119 atoms): 544 s on 32 vCPUs (AMD EPYC).", "rev-vdW-DF2 force constants of an adsorbate by finite differences in the DFT code, 4 runs (119 atoms): 844 to 2,402 s each on 16 vCPUs (AMD EPYC, Intel Xeon)."]}